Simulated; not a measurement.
{"material": "amorphous ZrO₂", "defect": "interstitial N", "method": "These results are calculated by density functional theory, in the hybrid HSE06 unless a key names another functional. The film is modelled by 6 periodic cells, with no surface, which were chosen from 12 for a low energy and a wide gap. First the learned potential PET-MAD-S 1.6 quenched them from the melt at about 70 K/ps, with springs to keep hot anions from pairing. r²SCAN then aged each by keeping whichever of over 100 local disturbances lowered it, and r²SCAN+rVV10 relaxed it to zero stress. Plain r²SCAN then relaxed its atoms once more. Each site is a random hollow of a cell. The film only relaxes about the defect, and isn't melted or annealed with it, so an impurity that was there during growth may be bonded otherwise. The search can move the defect by a bond or more, and to another place at each charge. Our plane-wave PAW DFT code relaxed each charge at fixed volume and spin, first in r²SCAN (500 eV) from distorted starts and from the neighbouring charges' structures, and then in HSE06 (450 eV) from the best of those, at Γ. Spin–orbit coupling and zero-point motion are left out. Charged cells have Kumagai and Oba's correction, and vertical levels that of Gake et al., both in our own code, with the film's dielectric constants from perturbation theory in r²SCAN, at Γ in one to three of its cells.", "known_error": "In our tests, mostly on vacancies, H and main-group guests in oxides and nitrides, a site's thermodynamic level in HSE06 moved by 0.05 eV in VASP at the same structures (root mean square), by 0.2 in a cell four times as large, and by 0.2 with 60% more starts, which moved a mean of six sites by 0.1. Most hardly moved, and a few by 1 eV or more. Those starts moved HSE06's vertical levels by 0.4 eV, and formation energies in both HSE06 and r²SCAN by 0.2, apart from two sites in Si₃N₄. Where we compared them, HSE06's gaps of such cells lay from about 1.5 eV under measured ones (SiO₂ and AlN) to about 1 over (Nb₂O₅), so whether a level near an edge is in a real film's gap isn't settled.", "check_against_measurements": "In HSE06, eleven vertical levels in amorphous oxides were 0.9 eV from measured absorption, photoemission and detrapping energies (root mean square), which misses our bar of 0.6, though an absorption also has the attraction that these leave out. The error in a change was 1.2 eV, against 2.1 for predicting none. HSE06's thermodynamic levels in two silicate glasses failed against redox potentials in melts: under 80% of pairs were in order, and changes were worse than predicting none. A melt compensates each charge and these cells don't, and the errors follow the defect's charge, by about 1 eV for each unit.", "definitions": "A level is the Fermi level at which two relaxed charges are equal in energy, whatever barrier lies between them. A vertical level keeps the atoms of its first charge, and has no attraction between electron and hole. Each method's edges are its own highest filled and lowest empty levels of the same cell with nothing added. They can be tail states, and they and the film's own traps can lie on the miscoordinated atoms that a fast quench leaves. U is the level at which a charge gains an electron less that at which it loses one. It is given only at sites where every carrier is on or beside the defect, so its mean needn't be the difference of the mean levels. A carrier counts as spread if under about half of it lies in a sphere of 15 atoms' volume. So small a cell can't hold a shallow, hydrogen-like state. A state with no unpaired electron is spin-restricted. Each method has its own state of each charge, which is the lowest that it found, except that one with a spread carrier has to be 0.7 eV lower to count, and one with a carrier trapped elsewhere 0.5 eV. Charges that weren't tried can be lower, as the film itself can trap further carriers. A bond is any contact within 0.45 Å of the covalent radii's sum that no third atom bridges at over 80°. Formation energies have the Fermi level at the method's own valence edge, and exchange atoms with N₂ molecules. They leave out what the glass itself gained, where undoing the defect shows a gain. An atom's spin or share is that in its Voronoi cell.", "charges_tried": ["+1", "0", "−1", "−2", "−3"], "site": "4 of 6", "place_angstrom": [0.28, 4.96, 8.77], "the_host_cells_atoms_by_number_of_bonds_in_r2scan": {"O": {"2": 1, "3": 39, "4": 31, "5": 1}, "Zr": {"5": 1, "6": 10, "7": 18, "8": 6, "9": 1}}, "structure_before_relaxing_made_from_the_r2scan_host": {"lattice_angstrom": [[11.041, -0.107, 0.122], [-0.105, 10.782, 0.028], [0.122, 0.026, 10.953]], "positions_angstrom": {"O1": [5.51, 8.08, 8.32], "O2": [8.86, 9.59, 6.84], "O3": [7.61, 2.28, 3.08], "O4": [1.16, 2.98, 8.62], "O5": [11.15, 0.5, 3.02], "O6": [10.38, 8.75, 3.16], "O7": [1.52, 3.02, 2.98], "O8": [6.47, 6.99, 5.69], "O9": [3.62, 4.67, 4.07], "O10": [1.68, 5.75, 6.64], "O11": [10.13, 2.62, 3.97], "O12": [0.01, 10.02, 5.31], "O13": [8.97, 2.96, 6.81], "O14": [3.44, 6.19, 1.74], "O15": [5.95, 10.81, 1.0], "O16": [10.96, 1.45, 0.61], "O17": [1.36, 7.7, 2.43], "O18": [6.65, 10.37, 7.87], "O19": [3.98, 9.47, 10.57], "O20": [6.3, 4.5, 7.44], "O21": [0.98, 7.93, 10.6], "O22": [0.72, 5.46, 1.34], "O23": [4.55, 5.43, 10.55], "O24": [4.47, 9.23, 6.11], "O25": [5.47, 8.26, 1.84], "O26": [9.02, 11.32, 9.09], "O27": [6.74, 1.75, 6.03], "O28": [7.2, 5.17, 1.77], "O29": [3.93, 6.95, 5.13], "O30": [5.68, 6.32, 3.46], "O31": [2.52, 0.99, 10.52], "O32": [7.64, -1.32, 10.39], "O33": [5.76, 2.84, 0.75], "O34": [9.82, 8.29, 8.94], "O35": [1.56, 7.88, 5.03], "O36": [2.75, 9.08, 8.3], "O37": [1.91, 10.08, 1.52], "O38": [4.08, 3.5, 6.29], "O39": [7.22, 4.72, 9.86], "O40": [0.88, 5.55, 4.19], "O41": [8.94, 8.22, 0.98], "O42": [7.56, 8.13, 3.37], "O43": [6.88, 9.59, 5.28], "O44": [6.84, 4.45, 4.73], "O45": [9.06, 0.79, 5.12], "O46": [0.67, 7.89, 7.31], "O47": [8.34, 10.53, 2.71], "O48": [5.5, -0.41, 3.36], "O49": [9.83, 6.15, 10.54], "O50": [5.21, 0.97, 9.47], "O51": [3.99, 3.34, 8.91], "O52": [4.86, 1.91, 4.15], "O53": [9.47, 3.35, 9.7], "O54": [9.57, 6.08, 2.7], "O55": [1.84, 5.56, 9.3], "O56": [7.26, 2.23, 8.6], "O57": [9.19, 7.46, 5.36], "O58": [6.47, 7.07, 10.67], "O59": [8.13, 1.59, 0.54], "O60": [2.18, 0.72, 4.27], "O61": [10.13, 5.5, 7.65], "O62": [3.83, 1.21, 1.72], "O63": [4.37, 0.84, 7.04], "O64": [9.39, 4.86, 4.84], "O65": [3.43, 8.74, 3.34], "O66": [2.5, 3.34, 0.59], "O67": [1.54, 2.87, 5.88], "O68": [10.7, 0.94, 7.19], "O69": [9.55, 3.51, 1.63], "O70": [7.68, 6.7, 8.24], "O71": [0.52, 10.59, 9.18], "O72": [4.08, 5.98, 7.49], "Zr73": [10.72, 9.62, 7.65], "Zr74": [2.8, 7.58, 6.77], "Zr75": [7.3, 9.25, 1.59], "Zr76": [3.0, 2.78, 4.47], "Zr77": [8.45, 4.33, 8.25], "Zr78": [0.15, 6.69, 9.0], "Zr79": [5.44, 2.51, 7.7], "Zr80": [7.26, 0.61, 10.04], "Zr81": [8.38, 7.53, 10.12], "Zr82": [1.66, 1.44, 1.62], "Zr83": [7.89, 3.7, 0.48], "Zr84": [10.78, 4.38, 3.03], "Zr85": [10.85, 1.71, 9.5], "Zr86": [5.32, 11.05, 5.41], "Zr87": [4.04, 9.83, 1.67], "Zr88": [5.87, 1.57, 2.38], "Zr89": [5.1, 5.24, 5.52], "Zr90": [5.41, 8.26, 4.19], "Zr91": [10.85, 6.29, 5.84], "Zr92": [1.23, 9.45, 3.61], "Zr93": [1.96, 9.71, 10.28], "Zr94": [7.88, 6.15, 3.91], "Zr95": [2.4, 4.1, 7.58], "Zr96": [9.0, 9.47, 4.52], "Zr97": [2.4, 5.25, 0.23], "Zr98": [5.48, 6.19, 1.32], "Zr99": [2.59, 6.54, 3.58], "Zr100": [8.26, 3.01, 4.91], "Zr101": [0.26, 1.38, 5.06], "Zr102": [9.49, 1.45, 2.2], "Zr103": [7.15, 8.35, 7.05], "Zr104": [4.1, 2.28, 10.67], "Zr105": [10.69, 7.28, 1.55], "Zr106": [8.44, 0.9, 7.16], "Zr107": [4.62, 9.93, 8.41], "Zr108": [5.67, 6.0, 8.92], "N109": [0.28, 4.96, 8.77]}}, "gap_in_hse06_ev": 4.98, "gap_in_r2scan_ev": 3.82, "levels": [{"charges": "+1/0", "above_valence_edge_in_hse06_ev": 2.26, "below_conduction_edge_in_hse06_ev": 2.72, "above_valence_edge_in_r2scan_ev": 1.45}, {"charges": "0/−1", "above_valence_edge_in_hse06_ev": 2.03, "below_conduction_edge_in_hse06_ev": 2.95, "above_valence_edge_in_r2scan_ev": 1.29}, {"charges": "−1/−2", "above_valence_edge_in_hse06_ev": 3.88, "below_conduction_edge_in_hse06_ev": 1.1, "above_valence_edge_in_r2scan_ev": 2.9}, {"charges": "−2/−3", "above_valence_edge_in_hse06_ev": 2.78, "below_conduction_edge_in_hse06_ev": 2.2, "above_valence_edge_in_r2scan_ev": 2.04}, {"charges": "+1/−1", "above_valence_edge_in_hse06_ev": 2.14, "below_conduction_edge_in_hse06_ev": 2.83, "above_valence_edge_in_r2scan_ev": 1.37}, {"charges": "−1/−3", "above_valence_edge_in_hse06_ev": 3.33, "below_conduction_edge_in_hse06_ev": 1.65, "above_valence_edge_in_r2scan_ev": 2.47}], "vertical_levels": [{"from_charge": "0", "to_charge": "+1", "above_valence_edge_in_hse06_ev": 0.59, "below_conduction_edge_in_hse06_ev": 4.39}, {"from_charge": "0", "to_charge": "−1", "above_valence_edge_in_hse06_ev": 4.92, "below_conduction_edge_in_hse06_ev": 0.05}, {"from_charge": "−1", "to_charge": "0", "above_valence_edge_in_hse06_ev": 0.39, "below_conduction_edge_in_hse06_ev": 4.59}, {"from_charge": "−2", "to_charge": "−1", "above_valence_edge_in_hse06_ev": 0.59, "below_conduction_edge_in_hse06_ev": 4.38}, {"from_charge": "−2", "to_charge": "−3", "above_valence_edge_in_hse06_ev": 4.16, "below_conduction_edge_in_hse06_ev": 0.81}, {"from_charge": "−3", "to_charge": "−2", "above_valence_edge_in_hse06_ev": 1.49, "below_conduction_edge_in_hse06_ev": 3.49}], "u_by_charge_in_hse06_ev": {"0": -0.23, "−1": 1.85, "−2": -1.1}, "states_in_hse06": [{"charge": "+1", "unpaired_electrons": 0, "carriers": "on or beside the defect", "lowest_of_the_charges_tried_at_fermi_levels": "below 2.14 eV", "formation_energy_in_hse06_ev": 1.41, "formation_energy_in_r2scan_ev": 2.05, "correction_included_in_hse06_ev": 0.15, "bonds_of_the_added_N": "O at 1.44, O at 1.46, Zr at 2.81 Å", "new_bonds_between_anions": ["O4–N109 at 1.46 Å", "O53–N109 at 1.44 Å"], "other_minima": [{"uncorrected_energy_over_this_in_hse06_ev": 0.1, "unpaired_electrons": 0}], "unpaired_electrons_tried_in_either_method": [0, 2], "starts": {"HSE06": 2, "r²SCAN": 23}, "largest_force_ev_per_angstrom": 0.036, "relaxed_positions_of_atoms_that_moved_over_0.15_angstrom": {"O4": [0.82, 3.3, 8.41], "O39": [7.39, 4.63, 9.9], "O53": [9.78, 3.33, 9.42], "O55": [2.0, 5.64, 9.24], "Zr77": [8.39, 4.41, 8.13], "Zr83": [7.74, 3.72, 0.66], "Zr85": [10.96, 1.54, 9.52], "Zr95": [2.51, 4.21, 7.53], "N109": [0.1, 3.8, 9.57]}}, {"charge": "0", "unpaired_electrons": 1, "carriers": "on or beside the defect", "formation_energy_in_hse06_ev": 3.67, "formation_energy_in_r2scan_ev": 3.5, "bonds_of_the_added_N": "O at 1.35, Zr at 2.13, Zr at 2.17 Å", "new_bonds_between_anions": ["O4–N109 at 1.36 Å"], "atoms_with_most_spin": [{"atom": "N109", "spin": 0.7}, {"atom": "O4", "spin": 0.26, "from_the_added_atom_angstrom": 1.4, "bonds": "N at 1.35, Zr at 2.16, Zr at 2.16 Å"}], "unpaired_electrons_tried_in_either_method": [1, 3], "starts": {"HSE06": 1, "r²SCAN": 18}, "largest_force_ev_per_angstrom": 0.046, "relaxed_positions_of_atoms_that_moved_over_0.15_angstrom": {"O4": [1.61, 2.53, 8.6], "Zr95": [2.52, 4.22, 7.61], "N109": [0.62, 3.39, 8.25]}}, {"charge": "−1", "unpaired_electrons": 0, "carriers": "on or beside the defect", "lowest_of_the_charges_tried_at_fermi_levels": "above 2.14 eV and below 3.33 eV", "formation_energy_in_hse06_ev": 5.7, "formation_energy_in_r2scan_ev": 4.78, "correction_included_in_hse06_ev": 0.01, "bonds_of_the_added_N": "O at 1.46, Zr at 2.11, Zr at 2.18, Zr at 2.25 Å", "new_bonds_between_anions": ["O55–N109 at 1.46 Å"], "unpaired_electrons_tried_in_either_method": [0, 2], "starts": {"HSE06": 1, "r²SCAN": 20}, "largest_force_ev_per_angstrom": 0.018, "relaxed_positions_of_atoms_that_moved_over_0.15_angstrom": {"O1": [5.36, 8.09, 8.35], "O21": [0.82, 8.09, 10.7], "O24": [4.69, 9.26, 6.15], "O28": [7.09, 5.05, 1.68], "O36": [2.67, 9.27, 8.2], "O55": [2.32, 6.82, 8.98], "O70": [7.59, 6.87, 8.23], "Zr74": [2.77, 7.47, 6.92], "Zr94": [7.93, 6.21, 4.04], "Zr103": [6.99, 8.46, 7.05], "N109": [1.9, 5.45, 9.26]}}, {"charge": "−2", "unpaired_electrons": 1, "carriers": "on or beside the defect", "formation_energy_in_hse06_ev": 9.58, "formation_energy_in_r2scan_ev": 7.68, "correction_included_in_hse06_ev": 0.17, "bonds_of_the_added_N": "Zr at 2.08, Zr at 2.15, Zr at 2.20 Å", "atoms_with_most_spin": [{"atom": "N109", "spin": 0.78}, {"atom": "O55", "spin": 0.13, "from_the_added_atom_angstrom": 2.4, "bonds": "Zr at 2.10, Zr at 2.11, Zr at 2.30 Å"}], "unpaired_electrons_tried_in_either_method": [1], "starts": {"HSE06": 1, "r²SCAN": 22}, "largest_force_ev_per_angstrom": 0.033, "relaxed_positions_of_atoms_that_moved_over_0.15_angstrom": {"O1": [5.29, 8.13, 8.28], "O4": [1.19, 2.78, 8.56], "O21": [0.72, 8.1, 10.78], "O24": [4.77, 9.33, 6.1], "O28": [7.04, 5.02, 1.64], "O33": [5.74, 2.74, 0.6], "O36": [2.67, 9.56, 7.96], "O39": [7.36, 4.85, 9.81], "O43": [6.96, 9.69, 5.19], "O46": [0.54, 7.89, 7.21], "O55": [2.27, 7.42, 9.04], "O63": [4.45, 0.94, 6.89], "O70": [7.55, 6.95, 8.23], "Zr74": [2.74, 7.53, 6.98], "Zr86": [5.43, 11.16, 5.29], "Zr93": [1.97, 9.46, 10.05], "Zr94": [7.93, 6.23, 4.08], "Zr103": [6.97, 8.5, 7.03], "Zr104": [4.02, 2.15, 10.61], "Zr107": [4.56, 10.05, 8.24], "N109": [1.64, 5.13, 9.38]}}, {"charge": "−3", "unpaired_electrons": 0, "lowest_of_the_charges_tried_at_fermi_levels": "above 3.33 eV", "formation_energy_in_hse06_ev": 12.36, "formation_energy_in_r2scan_ev": 9.72, "correction_included_in_hse06_ev": 0.49, "bonds_of_the_added_N": "Zr at 1.99, Zr at 2.04, Zr at 2.08 Å", "unpaired_electrons_tried_in_either_method": [0], "starts": {"HSE06": 1, "r²SCAN": 9}, "largest_force_ev_per_angstrom": 0.036, "relaxed_positions_of_atoms_that_moved_over_0.15_angstrom": {"O1": [5.32, 8.18, 8.31], "O4": [1.25, 2.59, 8.5], "O10": [1.66, 5.76, 6.79], "O21": [0.79, 8.03, 10.78], "O24": [4.77, 9.34, 6.09], "O28": [7.03, 5.0, 1.65], "O33": [5.76, 2.73, 0.6], "O36": [2.67, 9.67, 7.9], "O37": [1.93, 10.09, 1.68], "O39": [7.42, 4.88, 9.82], "O43": [6.96, 9.69, 5.18], "O46": [0.53, 7.89, 7.2], "O55": [2.31, 7.56, 8.98], "O63": [4.46, 0.97, 6.88], "O70": [7.55, 6.96, 8.22], "Zr74": [2.74, 7.57, 6.96], "Zr78": [0.39, 6.66, 9.04], "Zr86": [5.44, 11.17, 5.29], "Zr93": [1.99, 9.43, 10.0], "Zr94": [7.93, 6.23, 4.08], "Zr95": [2.33, 4.05, 7.78], "Zr103": [6.97, 8.51, 7.03], "Zr104": [4.02, 2.13, 10.62], "Zr107": [4.56, 10.08, 8.23], "N109": [1.6, 5.07, 9.44]}}]}